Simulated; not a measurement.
{"material": "amorphous La₂Si₂O₇ on InAlAs₂", "family": "amorphous insulators on silicon, germanium and other cubic channels", "design": {"channel": "InAlAs2", "host": "Si", "guest": "La", "share": 0.5, "nitrogen": 0}, "what": "one periodic stack of amorphous La₂Si₂O₇ and InAlAs₂(001), with two interfaces", "formula": "Al24In24La26As40O103Si26", "method": "A stack is periodic, with two abrupt interfaces on InAlAs₂(001), and has no native oxide, interlayer, hydrogen or fixed charge. Both of the channel's faces end in Al and In. The insulator has just enough extra anions to take the electrons of the faces' cut bonds. The channel is an unstrained, ordered cell of eight atoms, and not a random alloy. The insulator was melted and quenched between the faces by the learned potential PET-MAD, with every mass set to 25 u, under restraints that keep the channel whole, its back bonds free of anions, the anions apart and the film unpolarised. Then r²SCAN relaxed it for up to about eight steps at one k-point, with the channel's inner planes held, and lined up the two sides by the potentials at their atoms. The insulator's edges are medians over 6 cells of the glass alone, which PET-MAD quenched and r²SCAN relaxed. They are from PBE0 with 1/ε∞ of exact exchange, in one snapshot of PET-MAD's zero-point and 300 K vibrations. The channel's edges are HSE06's at r²SCAN's lattice, with the valence edge raised as spin–orbit coupling raises r²SCAN's. The code is our DFT code, but for the channel's lattice and spin–orbit shift and the glass's ε∞, which are VASP's.", "check_against_measurements": {"summary": "This method failed its check, against internal photoemission from one group on 12 channels and photoemission from seven groups on silicon. Between channels, a change in the insulator's conduction edge over the channel's valence edge was 0.68 eV off (root mean square), where 0.5 was allowed and predicting no change gives 0.70. A change of insulator was 0.69 eV off for electrons, against 0.64, and 0.87 for holes, against 0.92. Without silica, both were about twice as far off as predicting no change. Against internal photoemission, the conduction edges of insulators other than silica lay 0.5 eV too low on silicon, on average, and 0.5 eV too high on germanium. Barriers for holes were 0.7 eV too high on average, and Al₂O₃'s and HfO₂'s on silicon 0.9 to 2.3 eV too high. Nine of the alloy channels weren't compared, SiGe among them. The channel's gap, which the barrier for electrons subtracts, is unchecked, as are the density, the permittivity and the bonds.", "properties": {}}, "caveats": ["The potential feels no long-range field, and it sets where the ions near the interface end up, and so the interface's dipole. Melting eight pairs again in r²SCAN moved their mean barriers by up to 0.7 eV, and the standard errors leave that out.", "A stack has a gap if r²SCAN gives it over 0.3 eV at its one k-point. The others are averaged in, and the mean is unsound if they are the majority.", "By our own rule, a cell is partly crystallised if its cations' strongest Bragg peak is over half a perfect crystal's. Glassy ones have 0.15 to 0.4 of it, and some lie between.", "The hybrid's gaps of these glasses can miss those of real films by about 2 eV either way. Silica's is 9.9 eV against a measured 8.9 (Afanas'ev and Stesmans, 2000)."], "this_stack": {"electron_barrier_ev": 2.194, "hole_barrier_ev": 3.202, "r2scan_gap_at_one_k_point_ev": 2.005}, "mean_of_all_stacks": {"electron_barrier_ev": 2.53, "hole_barrier_ev": 2.861, "percent_with_a_gap": 100.0}, "partly_crystallised": false, "strongest_bragg_peak_of_the_cations": 0.167, "mean_atom_of_the_channel_faces": {"bonds_to_insulator_anions": 2.188, "bonds_to_insulator_cations": 0.0, "bonds_along_the_face": 0.0, "share_with_under_four_bonds": 0.0}, "largest_force_left_ev_angstrom": 0.355, "quench_ps": 13.8, "structure_from_learned_potential": {"lattice_angstrom": [[11.771, 0.0, 0.0], [0.0, 11.771, 0.0], [0.0, 0.0, 32.884]], "sites_fractional": [["Al", 0.9626, 0.0047, 0.4462], ["In", 0.3001, 0.2786, 0.4367], ["Al", 0.9936, 0.4607, 0.4467], ["In", 0.2837, 0.7708, 0.446], ["Al", 0.4898, 0.9903, 0.4681], ["In", 0.7398, 0.2784, 0.4585], ["Al", 0.483, 0.5047, 0.4382], ["In", 0.7113, 0.7188, 0.447], ["As", 0.1177, 0.3588, 0.4007], ["As", 0.4057, 0.1112, 0.405], ["As", 0.1072, 0.8757, 0.41], ["As", 0.3787, 0.6345, 0.3937], ["As", 0.6107, 0.3714, 0.4026], ["As", 0.87, 0.1437, 0.403], ["As", 0.6075, 0.8757, 0.4052], ["As", 0.8875, 0.6175, 0.4097], ["Al", 0.9945, 0.2438, 0.3564], ["In", 0.2483, 0.9998, 0.3609], ["Al", 0.0005, 0.7486, 0.361], ["In", 0.2441, 0.4982, 0.3562], ["Al", 0.5023, 0.244, 0.3576], ["In", 0.7477, 0.9973, 0.3603], ["Al", 0.5055, 0.7565, 0.3562], ["In", 0.7502, 0.4985, 0.3593], ["As", 0.1142, 0.125, 0.3132], ["As", 0.3858, 0.375, 0.3132], ["As", 0.1142, 0.625, 0.3132], ["As", 0.3858, 0.875, 0.3132], ["As", 0.6142, 0.125, 0.3132], ["As", 0.8858, 0.375, 0.3132], ["As", 0.6142, 0.625, 0.3132], ["As", 0.8858, 0.875, 0.3132], ["Al", 0.0, 0.0, 0.2685], ["In", 0.25, 0.25, 0.2685], ["Al", 0.0, 0.5, 0.2685], ["In", 0.25, 0.75, 0.2685], ["Al", 0.5, 0.0, 0.2685], ["In", 0.75, 0.25, 0.2685], ["Al", 0.5, 0.5, 0.2685], ["In", 0.75, 0.75, 0.2685], ["As", 0.1142, 0.375, 0.2237], ["As", 0.3858, 0.125, 0.2237], ["As", 0.1142, 0.875, 0.2237], ["As", 0.3858, 0.625, 0.2237], ["As", 0.6142, 0.375, 0.2237], ["As", 0.8858, 0.125, 0.2237], ["As", 0.6142, 0.875, 0.2237], ["As", 0.8858, 0.625, 0.2237], ["Al", 0.0, 0.25, 0.179], ["In", 0.25, 0.0, 0.179], ["Al", 0.0, 0.75, 0.179], ["In", 0.25, 0.5, 0.179], ["Al", 0.5, 0.25, 0.179], ["In", 0.75, 0.0, 0.179], ["Al", 0.5, 0.75, 0.179], ["In", 0.75, 0.5, 0.179], ["As", 0.1142, 0.125, 0.1342], ["As", 0.3858, 0.375, 0.1342], ["As", 0.1142, 0.625, 0.1342], ["As", 0.3858, 0.875, 0.1342], ["As", 0.6142, 0.125, 0.1342], ["As", 0.8858, 0.375, 0.1342], ["As", 0.6142, 0.625, 0.1342], ["As", 0.8858, 0.875, 0.1342], ["Al", 0.0043, 0.9975, 0.0913], ["In", 0.2472, 0.2551, 0.086], ["Al", 0.0029, 0.4982, 0.0883], ["In", 0.2616, 0.7402, 0.091], ["Al", 0.5017, 0.9989, 0.091], ["In", 0.7464, 0.2549, 0.0905], ["Al", 0.4982, 0.5031, 0.0886], ["In", 0.754, 0.7444, 0.0877], ["As", 0.1185, 0.3908, 0.0382], ["As", 0.3941, 0.1234, 0.046], ["As", 0.1293, 0.8741, 0.0504], ["As", 0.3957, 0.6302, 0.0408], ["As", 0.6175, 0.385, 0.0433], ["As", 0.8921, 0.129, 0.0514], ["As", 0.6195, 0.8795, 0.0453], ["As", 0.888, 0.6162, 0.0415], ["Al", 0.9869, 0.2554, 0.0021], ["In", 0.2829, 0.9696, 0.0054], ["Al", 0.017, 0.7518, 0.0059], ["In", 0.2303, 0.5539, 0.9925], ["Al", 0.5204, 0.2399, 0.0026], ["In", 0.7384, 0.031, 0.0079], ["Al", 0.5057, 0.7733, 0.9964], ["In", 0.7845, 0.4599, 0.9952], ["O", 0.0415, 0.2423, 0.729], ["O", 0.723, 0.7192, 0.5114], ["O", 0.3134, 0.6616, 0.4955], ["O", 0.4107, 0.5148, 0.6365], ["La", 0.0985, 0.8469, 0.7492], ["Si", 0.2376, 0.8891, 0.8471], ["O", 0.5498, 0.059, 0.8326], ["O", 0.3833, 0.1878, 0.7651], ["O", 0.4245, 0.4295, 0.8567], ["O", 0.2438, 0.9204, 0.7022], ["O", 0.0874, 0.5369, 0.844], ["O", 0.7014, 0.4343, 0.9342], ["La", 0.7474, 0.2049, 0.9225], ["O", 0.618, 0.0674, 0.6932], ["O", 0.8265, 0.0292, 0.9513], ["O", 0.1794, 0.3818, 0.5778], ["O", 0.5895, 0.9076, 0.5903], ["O", 0.7113, 0.6164, 0.6275], ["Si", 0.377, 0.9335, 0.692], ["O", 0.3871, 0.2325, 0.5572], ["O", 0.1465, 0.5829, 0.6929], ["La", 0.4854, 0.4447, 0.9219], ["O", 0.2354, 0.2397, 0.4971], ["O", 0.8357, 0.1573, 0.7165], ["Si", 0.9193, 0.9275, 0.9455], ["O", 0.5702, 0.6032, 0.4627], ["La", 0.023, 0.4317, 0.7011], ["O", 0.9032, 0.1628, 0.7908], ["O", 0.0243, 0.0278, 0.7379], ["O", 0.7834, 0.6215, 0.7896], ["La", 0.0333, 0.6775, 0.8997], ["Si", 0.9622, 0.1814, 0.6141], ["O", 0.3946, 0.0717, 0.693], ["O", 0.4699, 0.6703, 0.749], ["Si", 0.6507, 0.0036, 0.8607], ["O", 0.8385, 0.8497, 0.6387], ["Si", 0.4682, 0.8651, 0.6052], ["Si", 0.5125, 0.1371, 0.6776], ["O", 0.871, 0.8238, 0.7815], ["O", 0.2315, 0.0635, 0.5448], ["O", 0.9899, 0.086, 0.648], ["O", 0.7439, 0.0087, 0.7769], ["Si", 0.7608, 0.0079, 0.5024], ["O", 0.8427, 0.9406, 0.4702], ["La", 0.3277, 0.5619, 0.7104], ["O", 0.6157, 0.3221, 0.5112], ["Si", 0.8015, 0.4642, 0.9004], ["La", 0.7047, 0.3524, 0.7317], ["O", 0.1389, 0.177, 0.8985], ["O", 0.456, 0.8811, 0.7289], ["O", 0.2506, 0.0441, 0.9479], ["La", 0.7083, 0.7305, 0.8954], ["La", 0.0043, 0.9361, 0.5457], ["O", 0.4379, 0.2843, 0.9615], ["Si", 0.6871, 0.628, 0.6758], ["O", 0.0749, 0.1694, 0.9744], ["O", 0.8298, 0.4094, 0.792], ["O", 0.1903, 0.784, 0.873], ["O", 0.4641, 0.7246, 0.5966], ["Si", 0.2499, 0.9958, 0.5886], ["La", 0.5802, 0.1575, 0.5533], ["O", 0.3696, 0.9277, 0.5792], ["O", 0.8711, 0.3138, 0.9768], ["O", 0.5037, 0.2625, 0.7016], ["La", 0.001, 0.3433, 0.8269], ["La", 0.7845, 0.0476, 0.6607], ["O", 0.8627, 0.3501, 0.8842], ["O", 0.8894, 0.376, 0.4724], ["O", 0.3757, 0.4237, 0.4615], ["O", 0.169, 0.0094, 0.8497], ["O", 0.9518, 0.3955, 0.5642], ["O", 0.0183, 0.672, 0.7844], ["Si", 0.3669, 0.6339, 0.6166], ["O", 0.8254, 0.2083, 0.6151], ["O", 0.6151, 0.4672, 0.795], ["O", 0.8007, 0.9635, 0.5476], ["O", 0.3106, 0.7017, 0.6548], ["O", 0.5677, 0.7191, 0.9524], ["O", 0.0352, 0.295, 0.6299], ["La", 0.4941, 0.7072, 0.5157], ["O", 0.0681, 0.5032, 0.4906], ["Si", 0.0558, 0.4036, 0.5972], ["Si", 0.1145, 0.5676, 0.7967], ["O", 0.1496, 0.902, 0.5935], ["O", 0.5993, 0.7348, 0.6868], ["Si", 0.5981, 0.4268, 0.5441], ["La", 0.7701, 0.4147, 0.6184], ["O", 0.6197, 0.027, 0.9076], ["La", 0.0215, 0.2453, 0.5102], ["La", 0.2661, 0.4914, 0.5198], ["La", 0.5038, 0.2797, 0.8245], ["O", 0.339, 0.1563, 0.8563], ["O", 0.1456, 0.2215, 0.8206], ["O", 0.6417, 0.5121, 0.6947], ["O", 0.8397, 0.3973, 0.6836], ["La", 0.1181, 0.6974, 0.6328], ["O", 0.1017, 0.6738, 0.9719], ["O", 0.9343, 0.8639, 0.9888], ["O", 0.5115, 0.1646, 0.6296], ["O", 0.7196, 0.4942, 0.5501], ["O", 0.031, 0.0599, 0.489], ["O", 0.4254, 0.096, 0.5015], ["O", 0.9418, 0.735, 0.5592], ["La", 0.4435, 0.116, 0.9182], ["O", 0.3696, 0.9096, 0.8606], ["O", 0.2548, 0.09, 0.624], ["O", 0.0046, 0.7884, 0.6885], ["O", 0.0726, 0.4577, 0.7711], ["O", 0.4862, 0.5067, 0.5395], ["O", 0.6777, 0.8743, 0.851], ["O", 0.8733, 0.5651, 0.9205], ["O", 0.3951, 0.8573, 0.9762], ["La", 0.3812, 0.3235, 0.6192], ["La", 0.3819, 0.7482, 0.9132], ["O", 0.5862, 0.3511, 0.5875], ["La", 0.4079, 0.0033, 0.794], ["O", 0.8117, 0.6738, 0.6941], ["O", 0.8098, 0.892, 0.7127], ["O", 0.2664, 0.6155, 0.5838], ["La", 0.7452, 0.777, 0.5792], ["O", 0.6286, 0.1564, 0.9809], ["O", 0.4085, 0.4078, 0.7539], ["O", 0.2392, 0.61, 0.783], ["Si", 0.7695, 0.1266, 0.8009], ["Si", 0.7409, 0.5008, 0.81], ["O", 0.0299, 0.5149, 0.6243], ["O", 0.3256, 0.5672, 0.9385], ["O", 0.8833, 0.8279, 0.9146], ["O", 0.5665, 0.2588, 0.891], ["O", 0.6226, 0.9932, 0.4961], ["O", 0.4385, 0.8906, 0.6519], ["O", 0.2878, 0.2993, 0.6957], ["O", 0.7354, 0.5199, 0.8599], ["O", 0.8921, 0.7055, 0.8509], ["Si", 0.5446, 0.7698, 0.7304], ["Si", 0.7631, 0.8846, 0.7597], ["O", 0.4167, 0.8635, 0.4752], ["O", 0.0384, 0.9864, 0.9295], ["O", 0.761, 0.0933, 0.8497], ["La", 0.165, 0.1199, 0.6861], ["La", 0.8922, 0.5727, 0.5235], ["Si", 0.2004, 0.145, 0.8551], ["Si", 0.3868, 0.2887, 0.7312], ["Si", 0.1236, 0.0936, 0.9383], ["La", 0.4381, 0.5789, 0.8141], ["O", 0.6448, 0.8155, 0.7605], ["O", 0.2449, 0.8728, 0.7972], ["O", 0.5099, 0.661, 0.8714], ["O", 0.6796, 0.2215, 0.7883], ["Si", 0.3172, 0.1567, 0.5241], ["O", 0.0005, 0.1394, 0.5694], ["Si", 0.8696, 0.7949, 0.6822], ["Si", 0.9512, 0.146, 0.7426], ["Si", 0.8899, 0.7, 0.8034], ["O", 0.7756, 0.1479, 0.5033]]}, "structure_after_r2scan": {"lattice_angstrom": [[11.771, 0.0, 0.0], [0.0, 11.771, 0.0], [0.0, 0.0, 32.884]], "sites_fractional": [["Al", 0.9573, 0.0138, 0.4462], ["In", 0.2953, 0.2823, 0.4351], ["Al", 0.992, 0.4604, 0.4461], ["In", 0.2773, 0.7737, 0.4454], ["Al", 0.4796, 0.9957, 0.4672], ["In", 0.7377, 0.2825, 0.4585], ["Al", 0.4832, 0.5081, 0.4391], ["In", 0.712, 0.7184, 0.4459], ["As", 0.1154, 0.3621, 0.3991], ["As", 0.4038, 0.1146, 0.4045], ["As", 0.101, 0.8789, 0.4103], ["As", 0.3774, 0.6378, 0.3944], ["As", 0.6096, 0.3742, 0.4024], ["As", 0.8648, 0.1482, 0.4023], ["As", 0.6062, 0.8763, 0.4054], ["As", 0.8882, 0.619, 0.4092], ["Al", 0.9939, 0.2438, 0.3561], ["In", 0.2473, 0.9994, 0.3611], ["Al", 0.9995, 0.7488, 0.3605], ["In", 0.2458, 0.5003, 0.356], ["Al", 0.5027, 0.2456, 0.3573], ["In", 0.7464, 0.9967, 0.3602], ["Al", 0.5054, 0.7565, 0.3562], ["In", 0.7513, 0.4994, 0.3591], ["As", 0.1142, 0.125, 0.3132], ["As", 0.3858, 0.375, 0.3132], ["As", 0.1142, 0.625, 0.3132], ["As", 0.3858, 0.875, 0.3132], ["As", 0.6142, 0.125, 0.3132], ["As", 0.8858, 0.375, 0.3132], ["As", 0.6142, 0.625, 0.3132], ["As", 0.8858, 0.875, 0.3132], ["Al", 0.0, 0.0, 0.2685], ["In", 0.25, 0.25, 0.2685], ["Al", 0.0, 0.5, 0.2685], ["In", 0.25, 0.75, 0.2685], ["Al", 0.5, 0.0, 0.2685], ["In", 0.75, 0.25, 0.2685], ["Al", 0.5, 0.5, 0.2685], ["In", 0.75, 0.75, 0.2685], ["As", 0.1142, 0.375, 0.2237], ["As", 0.3858, 0.125, 0.2237], ["As", 0.1142, 0.875, 0.2237], ["As", 0.3858, 0.625, 0.2237], ["As", 0.6142, 0.375, 0.2237], ["As", 0.8858, 0.125, 0.2237], ["As", 0.6142, 0.875, 0.2237], ["As", 0.8858, 0.625, 0.2237], ["Al", 0.0, 0.25, 0.179], ["In", 0.25, 0.0, 0.179], ["Al", 0.0, 0.75, 0.179], ["In", 0.25, 0.5, 0.179], ["Al", 0.5, 0.25, 0.179], ["In", 0.75, 0.0, 0.179], ["Al", 0.5, 0.75, 0.179], ["In", 0.75, 0.5, 0.179], ["As", 0.1142, 0.125, 0.1342], ["As", 0.3858, 0.375, 0.1342], ["As", 0.1142, 0.625, 0.1342], ["As", 0.3858, 0.875, 0.1342], ["As", 0.6142, 0.125, 0.1342], ["As", 0.8858, 0.375, 0.1342], ["As", 0.6142, 0.625, 0.1342], ["As", 0.8858, 0.875, 0.1342], ["Al", 0.0012, 0.9991, 0.0911], ["In", 0.2446, 0.2561, 0.0863], ["Al", 0.0002, 0.4983, 0.0878], ["In", 0.2599, 0.7415, 0.0912], ["Al", 0.4994, 0.9997, 0.0907], ["In", 0.7453, 0.2559, 0.0902], ["Al", 0.4984, 0.5019, 0.0882], ["In", 0.7529, 0.7444, 0.088], ["As", 0.1119, 0.3855, 0.0377], ["As", 0.3867, 0.1209, 0.0459], ["As", 0.1215, 0.8704, 0.0508], ["As", 0.3897, 0.6263, 0.0412], ["As", 0.6152, 0.3828, 0.0423], ["As", 0.8853, 0.1261, 0.0503], ["As", 0.6126, 0.8749, 0.0457], ["As", 0.8791, 0.6112, 0.0413], ["Al", 0.9772, 0.2509, 0.0006], ["In", 0.2735, 0.9648, 0.0061], ["Al", 0.0067, 0.7481, 0.0072], ["In", 0.2207, 0.55, 0.9941], ["Al", 0.5129, 0.2381, 0.0027], ["In", 0.7294, 0.0265, 0.0083], ["Al", 0.4958, 0.7696, 0.997], ["In", 0.7785, 0.4557, 0.9912], ["O", 0.023, 0.2232, 0.7362], ["O", 0.7414, 0.7192, 0.5091], ["O", 0.307, 0.6663, 0.4956], ["O", 0.3622, 0.504, 0.634], ["La", 0.0861, 0.7952, 0.7426], ["Si", 0.2116, 0.857, 0.845], ["O", 0.5206, 0.0328, 0.8268], ["O", 0.3391, 0.1805, 0.7569], ["O", 0.3969, 0.4071, 0.8525], ["O", 0.2502, 0.9181, 0.7037], ["O", 0.0652, 0.5114, 0.8487], ["O", 0.6773, 0.4086, 0.9323], ["La", 0.7217, 0.1864, 0.9201], ["O", 0.6196, 0.1533, 0.6928], ["O", 0.8045, 0.0121, 0.9495], ["O", 0.1613, 0.3672, 0.5751], ["O", 0.5549, 0.8712, 0.578], ["O", 0.6892, 0.6176, 0.6251], ["Si", 0.3824, 0.9258, 0.6907], ["O", 0.3741, 0.2439, 0.5549], ["O", 0.1205, 0.617, 0.7102], ["La", 0.4646, 0.4364, 0.917], ["O", 0.2271, 0.2415, 0.4947], ["O", 0.8237, 0.1374, 0.7225], ["Si", 0.9025, 0.9139, 0.9465], ["O", 0.5716, 0.6072, 0.4635], ["La", 0.0228, 0.4153, 0.705], ["O", 0.8841, 0.1308, 0.7962], ["O", 0.0108, 0.0047, 0.7388], ["O", 0.7707, 0.5966, 0.79], ["La", 0.0133, 0.6546, 0.9027], ["Si", 0.9454, 0.1793, 0.6156], ["O", 0.4108, 0.0599, 0.6889], ["O", 0.4367, 0.6672, 0.7504], ["Si", 0.6132, 0.9824, 0.8595], ["O", 0.7946, 0.8521, 0.6391], ["Si", 0.4413, 0.8475, 0.6034], ["Si", 0.497, 0.1582, 0.6726], ["O", 0.8552, 0.7998, 0.7813], ["O", 0.2211, 0.073, 0.5466], ["O", 0.9704, 0.0829, 0.6497], ["O", 0.7192, 0.9837, 0.7785], ["Si", 0.7494, 0.0137, 0.5026], ["O", 0.84, 0.9499, 0.4722], ["La", 0.3003, 0.5661, 0.7089], ["O", 0.6109, 0.3367, 0.5091], ["Si", 0.7795, 0.4414, 0.9002], ["La", 0.7028, 0.3248, 0.7305], ["O", 0.1211, 0.1596, 0.8973], ["O", 0.4599, 0.8775, 0.729], ["O", 0.2345, 0.0313, 0.9476], ["La", 0.6918, 0.7138, 0.8981], ["La", 0.9857, 0.944, 0.5437], ["O", 0.4278, 0.2808, 0.9619], ["Si", 0.667, 0.6148, 0.6736], ["O", 0.0663, 0.1631, 0.9739], ["O", 0.8137, 0.3837, 0.7931], ["O", 0.1659, 0.7562, 0.8732], ["O", 0.422, 0.7103, 0.594], ["Si", 0.2277, 0.0068, 0.591], ["La", 0.5717, 0.1748, 0.5509], ["O", 0.34, 0.9268, 0.5868], ["O", 0.8628, 0.3089, 0.975], ["O", 0.4353, 0.2752, 0.6895], ["La", 0.9852, 0.3171, 0.8277], ["La", 0.7708, 0.0498, 0.6647], ["O", 0.8445, 0.3292, 0.884], ["O", 0.887, 0.3785, 0.4731], ["O", 0.3739, 0.4252, 0.4606], ["O", 0.1521, 0.9804, 0.8528], ["O", 0.9378, 0.4121, 0.5705], ["O", 0.0024, 0.6494, 0.7893], ["Si", 0.3234, 0.6237, 0.6132], ["O", 0.8089, 0.206, 0.6169], ["O", 0.5977, 0.4454, 0.7938], ["O", 0.7828, 0.9649, 0.5482], ["O", 0.2682, 0.6963, 0.6505], ["O", 0.5567, 0.7167, 0.9526], ["O", 0.0221, 0.2898, 0.6309], ["La", 0.4859, 0.716, 0.5147], ["O", 0.0663, 0.4963, 0.4911], ["Si", 0.0481, 0.4017, 0.6005], ["Si", 0.0983, 0.5469, 0.8024], ["O", 0.1217, 0.9184, 0.5946], ["O", 0.5709, 0.7068, 0.689], ["Si", 0.5927, 0.4381, 0.5435], ["La", 0.7531, 0.4134, 0.6208], ["O", 0.5786, 0.0117, 0.9058], ["La", 0.0208, 0.253, 0.5132], ["La", 0.2615, 0.4908, 0.5177], ["La", 0.4821, 0.2591, 0.8212], ["O", 0.317, 0.1314, 0.8539], ["O", 0.1205, 0.1847, 0.8184], ["O", 0.6405, 0.4863, 0.6863], ["O", 0.8434, 0.3808, 0.6865], ["La", 0.0794, 0.7067, 0.6238], ["O", 0.0901, 0.6685, 0.9729], ["O", 0.9208, 0.8599, 0.9913], ["O", 0.4985, 0.1626, 0.6238], ["O", 0.7137, 0.505, 0.5509], ["O", 0.0263, 0.0692, 0.4891], ["O", 0.4147, 0.0978, 0.5019], ["O", 0.9411, 0.7292, 0.5671], ["La", 0.4169, 0.1146, 0.9206], ["O", 0.3477, 0.8704, 0.8539], ["O", 0.2339, 0.1042, 0.6259], ["O", 0.9734, 0.7903, 0.681], ["O", 0.0624, 0.4376, 0.7751], ["O", 0.4801, 0.5166, 0.5384], ["O", 0.6447, 0.8519, 0.8536], ["O", 0.8464, 0.5409, 0.9245], ["O", 0.3823, 0.8499, 0.9769], ["La", 0.3334, 0.3079, 0.6192], ["La", 0.3665, 0.7375, 0.9144], ["O", 0.5832, 0.3574, 0.5854], ["La", 0.3637, 0.9912, 0.7925], ["O", 0.7887, 0.666, 0.6919], ["O", 0.7819, 0.8805, 0.7138], ["O", 0.2261, 0.6091, 0.5792], ["La", 0.731, 0.7711, 0.5773], ["O", 0.616, 0.1487, 0.9805], ["O", 0.3691, 0.4058, 0.7509], ["O", 0.2227, 0.5939, 0.7915], ["Si", 0.7469, 0.1014, 0.8024], ["Si", 0.7239, 0.4768, 0.8097], ["O", 0.0515, 0.5051, 0.6328], ["O", 0.3095, 0.5591, 0.9391], ["O", 0.8699, 0.8073, 0.9181], ["O", 0.5425, 0.2431, 0.8869], ["O", 0.6133, 0.9993, 0.4939], ["O", 0.4438, 0.8687, 0.6521], ["O", 0.2255, 0.3067, 0.6967], ["O", 0.7181, 0.4991, 0.8595], ["O", 0.8701, 0.6866, 0.8531], ["Si", 0.5274, 0.754, 0.7326], ["Si", 0.7453, 0.8609, 0.7614], ["O", 0.4052, 0.87, 0.4747], ["O", 0.0198, 0.9759, 0.9308], ["O", 0.7278, 0.0691, 0.8508], ["La", 0.1416, 0.1021, 0.6913], ["La", 0.8862, 0.5724, 0.5228], ["Si", 0.1783, 0.1168, 0.8545], ["Si", 0.3371, 0.2906, 0.7273], ["Si", 0.1071, 0.0809, 0.9384], ["La", 0.4171, 0.5628, 0.8146], ["O", 0.6331, 0.7816, 0.7625], ["O", 0.2073, 0.85, 0.795], ["O", 0.4877, 0.6258, 0.8765], ["O", 0.6625, 0.2, 0.7885], ["Si", 0.3071, 0.1609, 0.5231], ["O", 0.9829, 0.1403, 0.5704], ["Si", 0.8376, 0.7909, 0.6802], ["Si", 0.9391, 0.1199, 0.7488], ["Si", 0.8726, 0.6788, 0.8055], ["O", 0.7653, 0.1533, 0.5046]]}, "definitions": "The barrier for holes is the channel's valence edge less the insulator's, and that for electrons is the insulator's conduction edge less the channel's. By our own rule, the glass's valence edge passes over one filled level for every 20 anions, which in oxides usually puts it 0.2 to 0.7 eV under the highest, and with nitrogen can put it further. Its conduction edge passes over up to as many empty levels that are spread over fewer than ten atoms.", "run_times": ["r²SCAN and HSE06 on the channel's crystal in our DFT code (8 atoms): 322 s on 16 vCPUs (Intel Xeon).", "melt, quench and vibrations of the glass with PET-MAD, 6 runs (99 atoms): 2,179 to 2,580 s each on 4 vCPUs (AMD EPYC).", "r²SCAN relaxation of the glass in our DFT code, 6 runs (99 atoms): 121 to 336 s each on 16 vCPUs (AMD EPYC, Intel Xeon).", "levels of the glass in our DFT code, once with HSE06 and twice with dielectric-dependent PBE0, 6 runs (99 atoms): 197 to 767 s each on 16 vCPUs (AMD EPYC, Intel Xeon).", "melt and quench of the insulator on the channel with PET-MAD, 10 runs (243 atoms): 858 to 1,588 s each on 16 vCPUs (AMD EPYC, Intel Xeon).", "r²SCAN relaxation of the stack in our DFT code, 10 runs (243 atoms): 388 to 1,106 s each on 16 vCPUs (AMD EPYC, Intel Xeon)."]}